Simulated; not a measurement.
{"material": "amorphous Fe₇₆B₁₆Si₈", "nominal_atomic_percent": {"B": 16.0, "Fe": 76.0, "Si": 8.0}, "how_its_cells_were_made": "The learned potential PET-OMat-S 1.0 cooled 4 melts of about 100 atoms (starting temperature 2400 to 2600 K) at 67 to 71 K/ps, with its pressure corrected to DFT's, to 45% of their starting temperature, and then to 300 K in a few ps. VASP, in r²SCAN at one k-point, with collinear spin from a ferromagnetic start, then relaxed each glass's atoms and volume at 0 K. So fast a quench leaves more disorder than a real glass has, and the composition may really crystallise or unmix.", "cell": "Number 2 of 4. One cell's values scatter about the glass's.", "atoms_in_the_cell": {"B": 16, "Fe": 76, "Si": 8}, "structure": {"method": "A learned potential's quench, relaxed in r²SCAN by VASP.", "cubic_cell_side_angstrom": 10.275, "positions_angstrom": {"B": [[2.28, 7.7, 3.52], [1.14, 5.61, 5.38], [5.6, 5.94, 9.91], [6.15, 8.81, 8.64], [8.31, 6.19, 7.36], [5.18, 1.91, 9.6], [9.93, 8.82, 2.03], [4.09, 3.44, 5.8], [8.05, 4.27, 4.76], [6.7, 2.1, 0.46], [6.64, 1.16, 5.64], [8.99, 6.8, 0.35], [9.79, 9.8, 9.79], [4.56, 9.26, 9.15], [0.98, 8.07, 7.53], [7.07, 0.69, 1.48]], "Fe": [[3.08, 8.54, 1.85], [2.13, 9.99, 6.83], [5.0, 5.75, 1.68], [5.63, 9.58, 4.95], [2.76, 5.93, 2.46], [8.62, 4.09, 6.86], [4.64, 7.62, 3.36], [6.33, 3.19, 5.83], [8.5, 1.12, 10.04], [8.37, 1.49, 6.96], [5.73, 9.61, 2.14], [0.22, 6.0, 7.14], [4.3, 2.48, 3.89], [3.83, 0.23, 3.16], [0.24, 1.98, 3.45], [8.89, 7.07, 2.42], [4.38, 1.18, 5.87], [10.24, 10.08, 7.74], [7.31, 5.76, 0.88], [4.77, 3.06, 7.81], [0.23, 2.92, 0.62], [0.0, 0.16, 5.22], [7.23, 7.87, 4.44], [4.48, 9.14, 7.08], [6.12, 0.59, 7.57], [10.19, 3.99, 4.84], [2.99, 6.31, 4.8], [2.4, 4.68, 6.8], [7.99, 9.88, 5.59], [9.94, 7.85, 9.13], [8.37, 10.01, 2.96], [1.27, 9.59, 3.2], [8.11, 3.67, 0.3], [6.85, 5.66, 5.84], [6.65, 5.0, 8.33], [1.23, 9.34, 0.57], [8.06, 9.61, 8.46], [0.35, 2.2, 6.46], [4.84, 7.13, 8.41], [3.17, 2.68, 9.92], [2.14, 1.57, 1.88], [2.85, 7.22, 6.98], [7.03, 2.58, 8.66], [9.1, 6.14, 5.09], [8.4, 2.12, 2.13], [2.52, 8.74, 8.98], [8.03, 8.83, 0.68], [6.89, 7.85, 6.91], [3.18, 9.0, 4.92], [4.71, 5.23, 6.69], [5.31, 8.02, 0.34], [1.3, 1.16, 9.31], [9.29, 5.26, 9.17], [6.37, 3.5, 2.49], [1.1, 7.79, 5.43], [6.38, 1.17, 3.59], [3.76, 4.99, 9.01], [4.92, 1.72, 1.51], [4.75, 4.89, 4.13], [3.76, 0.77, 8.43], [9.24, 8.11, 6.69], [2.35, 3.83, 4.5], [1.2, 3.83, 8.64], [5.51, 3.86, 0.07], [6.97, 5.61, 3.48], [3.63, 0.09, 0.42], [7.43, 7.17, 9.15], [2.6, 2.34, 7.1], [1.92, 4.79, 0.43], [6.11, 0.15, 9.99], [0.66, 6.23, 3.49], [1.62, 6.41, 8.92], [8.39, 2.22, 4.63], [3.63, 3.73, 1.98], [0.7, 7.09, 1.05], [8.99, 4.45, 2.66]], "Si": [[2.16, 1.19, 4.72], [4.98, 7.28, 5.64], [10.13, 0.64, 1.47], [9.56, 8.38, 4.23], [6.66, 7.54, 2.19], [9.48, 2.71, 8.67], [1.1, 4.05, 2.53], [3.22, 6.84, 0.26]]}}, "density": {"method": "The volume that VASP's r²SCAN gave after the learned potential's quench.", "known_error": "Against 31 measured amorphous metals it was 3% high on average, and its root-mean-square error in a change was 9%.", "g_per_cm3": 7.11}}